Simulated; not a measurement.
{"formula": "CuScTe2", "space_group": "P3m1", "property": "relaxed structure and formation energy", "method": {"name": "r²SCAN+rVV10", "program": "dft"}, "notes": ["A learned potential took the relaxation's first steps, and DFT finished it. No distortion of lower symmetry was looked for, except any that an order of spins or orbitals brings, so the crystal may be unstable against one.", "The values with spin–orbit coupling rest on a further run, with no atom moved. All the others leave it out.", "The hull is built from a list of measured and predicted phases of these elements, in the same method. Most of those were relaxed by a learned potential and then loosely by DFT, which in a few left the potential's cell as it was.", "In our tests the cohesive energies of 22 transition metals missed by 0.4 eV per atom on average, and a compound carries its elements' errors in proportion.", "A label such as Te1 counts that element's sites, in the structure's order.", "The formation energy is relative to fcc Cu, hcp Sc (ferromagnetic in r²SCAN+rVV10, unlike the real metal; the moments lower that metal by about 40 meV per Sc atom) and trigonal Te.", "r²SCAN+rVV10 puts Cu's and Ag's filled d levels too high, so such a compound's gap is typically 0.6 to 1.1 eV too narrow, and can close.", "With spin–orbit coupling a gap in r²SCAN+rVV10 is usually too narrow, so it needn't be nearer the real one than the gap without."], "caution": "Some of these results are doubtful; see the notes after them.", "values": {"formation_energy_eV_per_atom": -0.89, "energy_above_hull_meV_per_atom": 36, "cohesive_energy_eV_per_atom": 4.23, "band_gap_eV": 0.38, "gap_is_direct": false, "least_direct_gap_eV": 0.92, "density_g_per_cm3": 5.91, "volume_Å3_per_atom": 25.56, "magnetic_order": "none", "formation_energy_with_spin_orbit_eV_per_atom": -0.88, "band_gap_with_spin_orbit_eV": 0.15, "least_direct_gap_with_spin_orbit_eV": 0.68, "dimensions_of_bonding": 3, "is_polar": true, "nearest_neighbours_Å": {"Cu–Te": 2.55, "Sc–Te": 2.89}, "neighbours": {"Cu": "4 Te (3 at 2.55 and 1 at 2.56 Å) [CuTe₄ tetrahedron]", "Sc": "6 Te (3 at 2.89 and 3 at 3.00 Å) [ScTe₆ octahedron]", "Te1": "1 Cu at 2.56 Å and 3 Sc at 2.89 Å", "Te2": "3 Cu at 2.55 Å and 3 Sc at 3.00 Å"}, "shortest_distances_of_other_pairs_Å": {"Cu–Sc": 3.54}, "lowest_mixture_of_other_formulas": [{"formula": "Sc2Te3", "space_group": "Fddd", "share_of_atoms": 0.625, "formation_energy_eV_per_atom": -1.442, "structure_is_from": "the Materials Project"}, {"formula": "Cu7Te4", "space_group": "P-3m1", "share_of_atoms": 0.344, "formation_energy_eV_per_atom": -0.071, "structure_is_from": "OQMD"}, {"formula": "Cu", "share_of_atoms": 0.031}], "energy_above_that_mixture_meV_per_atom": 36}, "structure": {"cell": {"a": 4.19, "c": 6.726}, "sites": [["Cu", "1a", 0, 0, 0], ["Sc", "1b", "1/3", "2/3", 0.3848], ["Te", "1a", 0, 0, 0.62], ["Te", "1c", "2/3", "1/3", 0.1218]], "relaxed_in": "r²SCAN+rVV10", "before_relaxation": {"source": "a calculated one from the Open Quantum Materials Database", "space_group": "P3m1", "cell": {"a": 4.22, "c": 6.773}, "sites": [["Cu", "1a", 0, 0, 0], ["Sc", "1b", "1/3", "2/3", 0.3837], ["Te", "1a", 0, 0, 0.618], ["Te", "1c", "2/3", "1/3", 0.1218]]}}, "notes_on_the_results": {"notes": ["With a gap as narrow as this crystal's, r²SCAN+rVV10 can put the wrong valley lowest, as it does in Ge.", "Through its 4 Te, Cu shares edges with 3 Sc, and corners with 6 Cu (Cu–Te–Cu 110°) and 6 Sc. Through its 6 Te, Sc shares edges with 3 Cu and 6 Sc, and corners with 6 Cu.", "Another structure of this formula, one built by analogy with a form of AgScS₂, in space group R3m, lies 28 meV per atom below the crystal. That structure has a formation energy of −0.917 eV per atom and 26.0 Å³ per atom, and is listed with 4 atoms in its primitive cell. On its own mesh of k-points, that structure's gap is 0.2 eV in r²SCAN+rVV10 (a full calculation, which looks between those k-points, may find it up to 1 eV narrower, or closed).", "The relaxed crystal is itself among the listed phases, one built by analogy with a form of CuScS₂.", "No moments survive from a start with parallel spins.", "The band gap is indirect, from Γ to L. The least direct gap lies at Γ."], "on_the_method": {"known_error": "On compounds with a large volume per atom in our tests, it missed measured formation enthalpies by 0.06 eV per atom and volumes by 1.7% on average. Its competing phases and elements may have used any of our builds. Put on one zero, their energies agreed within 0.13 meV per atom in nine of ten, but about one magnetic run in fifty ended in another state."}}, "run_times": {"relaxation_and_ground_state": ["The learned potential PET-MAD, first guess at the structure, which DFT may not use (4 atoms): 13 s on 4 vCPUs (AMD EPYC).", "r²SCAN+rVV10 single point, 4 runs (4 atoms): from 8 s (144 k-points) to 12 s (576 k-points) on 4 vCPUs (AMD EPYC), summing to 42 s.", "r²SCAN+rVV10 relaxation (4 atoms, 240 k-points, 5 steps): 12 s on 4 vCPUs (AMD EPYC).", "r²SCAN+rVV10 single point with band energies, 3 runs (4 atoms, 288 k-points): from 10 s (bands at 29 k-points) to 17 s (bands at 174 k-points) on 4 vCPUs (AMD EPYC), summing to 38 s.", "r²SCAN+rVV10+SOC single point with band energies (4 atoms, 144 k-points, bands at 11 k-points): 13 s on 4 vCPUs (AMD EPYC).", "r²SCAN+rVV10+SOC single point with band energies (4 atoms, 144 k-points, with a search for the band edges over many further k-points): 8 s on 16 vCPUs (AMD EPYC).", "Together these used 10 vCPU-minutes."]}}